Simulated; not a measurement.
{"formula": "K4MgBr6", "space_group": "R-3c", "property": "orbital make-up of the electronic states", "method": {"name": "r²SCAN+rVV10, with Löwdin's projections of the states", "program": "our DFT code", "known_error": "In our tests on 61 crystals, our DFT code and VASP agreed within 0.05 eV on a centre and 1 point on a share nine times in ten, but another choice of orbitals often changes a share by 10 to 60% of itself, and typically moves a centre by 0.1 eV, or by 0.3 for an early metal's d and 0.7 for a metal's p."}, "notes": ["Our DFT code projects the states on free atoms' orbitals, made orthogonal by Löwdin's method, and our own script averages over energy, so counts and shares are approximate.", "A shell's centre is the mean energy of the middle 80% of its filled states, over all its element's atoms, and its marks are the means around their 10% and 90% points. Its count includes its share of the bonds, so a formally empty shell has one too.", "Energies are from the valence-band top, and states are counted down to −17 eV. A shell may have gaps between its marks, so its centre is a mean and needn't be a level. Weight in a distant band can pull a mark far out, and the centre too.", "The shares of the highest filled and the lowest empty state are means over any states that are degenerate with them. Those within 0.3 eV can differ, since a flatter band nearby can outweigh that state.", "These states are calculated without spin–orbit coupling, which would split Br 4p.", "The remaining notes are on the crystal's structure and ground state.", "The gap of a halide in r²SCAN+rVV10 is typically 25 to 35% too narrow, by our tests."], "caution": "Some of these results are doubtful; see the notes after them.", "values": {"filled_shells": {"K 3p": {"electrons_per_atom": 6.0, "centre_eV": -11.77, "lower_mark_eV": -11.9, "upper_mark_eV": -11.6}, "Br 4p": {"electrons_per_atom": 5.8, "centre_eV": -0.94, "lower_mark_eV": -2.0, "upper_mark_eV": -0.1}}, "shares_within_0.3_eV_of_the_valence_band_top_percent": {"Br 4p": 99, "the rest": 1}, "shares_within_0.3_eV_of_the_conduction_band_bottom_percent": {"Br 4p": 3, "the rest": 97}, "shares_of_the_highest_filled_state_percent": {"Br 4p": 99, "the rest": 1}, "shares_of_the_lowest_empty_state_percent": {"Br 4p": 1, "the rest": 99}}, "structure": {"cell": {"a": 12.495, "c": 15.454}, "sites": [["K", "6a", 0, 0, 0.25], ["K", "18e", 0.3777, 0, 0.25], ["Mg", "6b", 0, 0, 0], ["Br", "36f", 0.032, 0.1904, 0.3992]], "relaxed_in": "r²SCAN+rVV10", "starting_structure": "a calculated one from the Alexandria database"}, "ground_state": {"method": "r²SCAN+rVV10", "program": "our DFT code", "energy_above_hull_meV_per_atom": 0, "magnetic_order": "none"}, "notes_on_the_results": {"notes": ["The highest energy at which K 3p holds most of the states is −11.52 eV, and the next band begins 8.50 eV above that.", "The rest of the states lies in shells that aren't named, such as most elements' outer s, or in no orbital, as between the atoms. At the conduction-band bottom it is so large that the named shells are a poor description. Most metals' empty p shells aren't projected on, so their neighbours' counts and shares take in part of that weight."]}, "run_times": {"this_property": ["Our DFT code, r²SCAN+rVV10 single point with density of states (22 atoms, 3×3×3 k-mesh, 7×7×7 k-mesh for the density of states): 20 s on 16 vCPUs (AMD EPYC)."]}}